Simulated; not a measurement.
{"formula": "Mg6PdPt", "space_group": "R-3m", "property": "electric field gradients and quadrupole couplings", "method": {"name": "r²SCAN", "program": "dft", "known_error": "In our tests on 74 crystals, 83 quadrupole couplings of various elements lay typically 10% from the measured ones, and within 25% four times in five, though small ones can be far off."}, "notes": ["Spin–orbit coupling is left out, which can move the gradients at and beside Pt. In our tests it moved some heavy elements' by next to nothing, and Bi's in Bi₂Se₃ by over half."], "caution": "Some of these results are doubtful; see the notes after them.", "values": {"sites": null}, "structure": {"cell": {"a": 4.639, "c": 22.734}, "sites": [["Mg", "6c", 0, 0, 0.1256], ["Mg", "6c", 0, 0, 0.2493], ["Mg", "6c", 0, 0, 0.3755], ["Pd", "3a", 0, 0, 0], ["Pt", "3b", 0, 0, 0.5]], "relaxed_in": "r²SCAN", "starting_structure": "a calculated one from the Alexandria database"}, "ground_state": {"method": "r²SCAN", "program": "dft", "energy_above_hull_meV_per_atom": 72, "magnetic_order": "none"}, "notes_on_the_results": {"notes": ["The gradients are for atoms at rest. Vzz is the tensor's principal value of largest size, in 10²¹ V/m², and η its asymmetry. A site's number counts its element's sites in the structure's order. None is given as a value, since a gradient at Pt didn't settle.", "The gradient at Pt didn't settle, since its Vzz of about +0.30 changes by 0.12 on a coarser mesh of k-points.", "Vzz at other sites: Mg1 +0.29, Mg2 −0.01, Mg3 −0.28, Pd +0.18.", "At another element's site that isn't called unsure, a coarser mesh of k-points may change the gradient by up to a quarter, or by 0.04 × 10²¹ V/m² where it is small."]}, "run_times": {"this_property": ["r²SCAN single point with electric field gradients (8 atoms, 2,916 k-points, 800 eV cutoff): 17 s on 16 vCPUs (AMD EPYC).", "r²SCAN single point with electric field gradients (8 atoms, 1,372 k-points, 800 eV cutoff): 50 s on 4 vCPUs (Intel Xeon).", "Together these used 7.9 vCPU-minutes."]}}